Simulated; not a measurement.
{"formula": "NiSe", "space_group": "P6_3/mmc", "property": "band gap", "method": {"name": "HSE06, without phonons or spin–orbit coupling", "program": "dft", "known_error": "In our tests on 44 magnetic insulators of 3d metals, HSE06 missed the measured gap, mostly an edge of absorption, by 0.7 eV on average, and was usually too wide."}, "notes": ["HSE06's band edges were sought on its k-mesh, at points where the ground state's bands lie at or near their edges, and where its own levels pointed to a narrower gap. So a place that symmetry doesn't fix is usually taken from those bands, and is only rough.", "HSE06 can open a false gap in a magnetic chalcogenide, pnictide or intermetallic compound of V, Cr, Fe, Co or Ni that is really a metal, or make a real gap far too wide: in one of our tests three times the measured one.", "Coordinates of k are in the reciprocal axes of the conventional cell.", "The remaining notes are on the crystal's structure and ground state.", "r²SCAN's large moments can open a gap in a chalcogenide or pnictide of Fe, Co or Ni that is really a metal, as FeSe is, though a real gap may also be over twice as wide.", "r²SCAN can choose the wrong magnetic order, or give one to a crystal that really has none."], "values": {"band_gap_eV": 1.16, "gap_type": "indirect", "valence_top_at": "Γ", "conduction_bottom_at": "near k = (0.25, 0, 0.39)", "least_direct_gap_eV": 1.77, "least_direct_gap_at": "near k = (0.25, 0, 0.25)"}, "structure": {"cell": {"a": 3.681, "c": 5.503}, "sites": [["Ni", "2a", 0, 0, 0], ["Se", "2c", "1/3", "2/3", 0.25]], "relaxed_in": "r²SCAN", "starting_structure": "a measured one from the Crystallography Open Database"}, "ground_state": {"method": "r²SCAN", "program": "dft", "energy_above_hull_meV_per_atom": 0, "band_gap_eV": 0.22, "magnetic_order": "antiferromagnetic"}, "run_times": {"this_property": ["HSE06 single point with band energies (4 atoms, 144 k-points, bands at 5 k-points, spin-polarised): 46 s on 16 vCPUs (AMD EPYC)."]}}